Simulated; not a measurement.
{"formula": "Ba6BiP3", "space_group": "P2_1/m", "property": "electronic permittivity and Born charges", "method": {"name": "HSE06 perturbation theory, with the ions held, on the structure from r²SCAN+rVV10", "program": "dft", "known_error": "In our tests of HSE06 on 19 crystals without moments, the electronic permittivity was typically 2% from the measured one, and at worst 35% too low."}, "notes": ["The indices and the reflectance, at normal incidence, hold well below the gap and above the vibrations, and the polarisability is by Clausius and Mossotti's relation. A single permittivity is a mean over directions, and the single index and the reflectance follow from the mean electronic permittivity. The principal indices are listed lowest first, and the birefringence is their spread.", "Tensors have x along a and y in the plane of a and b, and a Born tensor is that of the atom at its site's listed position, with a row for each direction of the field. An element's sites are numbered in the structure's order.", "The structure's stability wasn't tested in HSE06.", "The values leave out spin–orbit coupling.", "The remaining notes are on the crystal's structure and ground state.", "Without spin–orbit coupling, the gap in r²SCAN+rVV10 of a compound of Pb, Bi or Po can be far wider than the real one, as it is in PbTe and Bi₂Te₃.", "With spin–orbit coupling a gap in r²SCAN+rVV10 is usually too narrow, so it needn't be nearer the real one than the gap without."], "caution": "Some of these results are doubtful; see the notes after them.", "structure": {"cell": {"a": 12.933, "b": 4.862, "c": 13.396, "beta": 107.54}, "sites": [["Ba", "2e", 0.0304, 0.25, 0.3985], ["Ba", "2e", 0.1053, 0.25, 0.9461], ["Ba", "2e", 0.377, 0.25, 0.5454], ["Ba", "2e", 0.5799, 0.25, 0.9125], ["Ba", "2e", 0.7031, 0.25, 0.2414], ["Ba", "2e", 0.7829, 0.25, 0.7282], ["Bi", "2e", 0.4377, 0.25, 0.2985], ["P", "2e", 0.0415, 0.25, 0.1688], ["P", "2e", 0.3374, 0.25, 0.911], ["P", "2e", 0.8169, 0.25, 0.4945]], "relaxed_in": "r²SCAN+rVV10", "starting_structure": "a calculated one from the Alexandria database"}, "values": {"electronic_permittivity": 7.24, "refractive_index": 2.69, "principal_refractive_indices": [2.653, 2.671, 2.749], "birefringence": 0.096, "reflectance_below_the_gap": 0.21, "electronic_polarisability_Å3_per_formula_unit": 64.7, "electronic_permittivity_tensor": [[7.13, 0, 0.02], [0, 7.56, 0], [0.02, 0, 7.04]], "born_charges_e": [{"site": "Ba1", "mean": 2.11, "tensor": [[2.23, 0, -0.25], [0, 2.1, 0], [-0.2, 0, 2.0]]}, {"site": "Ba2", "mean": 2.12, "tensor": [[2.4, 0, 0.09], [0, 1.94, 0], [0.03, 0, 2.02]]}, {"site": "Ba3", "mean": 2.29, "tensor": [[2.0, 0, 0.32], [0, 2.76, 0], [0.22, 0, 2.13]]}, {"site": "Ba4", "mean": 2.36, "tensor": [[1.72, 0, -0.27], [0, 2.61, 0], [-0.13, 0, 2.76]]}, {"site": "Ba5", "mean": 2.11, "tensor": [[2.17, 0, -0.26], [0, 1.84, 0], [-0.13, 0, 2.33]]}, {"site": "Ba6", "mean": 2.38, "tensor": [[2.54, 0, 0.35], [0, 2.72, 0], [0.22, 0, 1.87]]}, {"site": "Bi", "mean": -3.2, "tensor": [[-2.94, 0, 0.12], [0, -3.59, 0], [0.22, 0, -3.08]]}, {"site": "P1", "mean": -3.4, "tensor": [[-3.05, 0, -0.24], [0, -3.55, 0], [-0.19, 0, -3.59]]}, {"site": "P2", "mean": -3.44, "tensor": [[-3.49, 0, 0.24], [0, -3.47, 0], [0.1, 0, -3.36]]}, {"site": "P3", "mean": -3.34, "tensor": [[-3.58, 0, -0.1], [0, -3.35, 0], [-0.14, 0, -3.09]]}]}, "ground_state": {"method": "r²SCAN+rVV10", "program": "dft", "energy_above_hull_meV_per_atom": 18, "magnetic_order": "none"}, "notes_on_the_results": {"notes": ["Those differ slightly, which adds to the error of any difference between the runs, and can by itself fail a check.", "The field's k-mesh was a little too coarse. So HSE06's response is corrected by two thirds of the change that r²SCAN shows from that mesh to a converged one, since HSE06's electronic permittivity changed by about that share in our tests. Uncorrected, the mean electronic permittivity is 7.06.", "Where the gap without exact exchange is narrow or closed, as it is here, HSE06's electronic permittivity can be far off."]}, "run_times": {"this_property": ["HSE06 single point (20 atoms, 15 k-points): 85 s on 16 vCPUs (Intel Xeon).", "HSE06 DFPT permittivity and Born charges with their ground state (20 atoms, 15 k-points): 50 min on 32 vCPUs (Intel Xeon).", "r²SCAN DFPT permittivity and Born charges with their ground state (20 atoms, 15 k-points): 3.8 min on 16 vCPUs (Intel Xeon).", "r²SCAN DFPT permittivity and Born charges with their ground state (20 atoms, 48 k-points, 144-point k-mesh for the density and further k-points of its own for the field's response): 15 min on 16 vCPUs (Intel Xeon).", "Together these used 32 vCPU-hours."]}}